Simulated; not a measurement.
{"formula": "Er2S3", "space_group": "P2_1/m", "property": "relaxed structure and ground state", "method": {"name": "PBEsol", "program": "our DFT code", "in_general": "The crystal is relaxed with density functional theory in our DFT code, a plane-wave PAW code, using PBEsol, a GGA functional, with spin. DFT starts from a learned potential's guess (PET-MAD or PET-OMat) where that lies near the starting structure, and from the starting structure too where the guess goes far. A few collinear magnetic orders are tried wherever a moment survives, and the relaxation keeps the starting symmetry unless such an order lowers it. All this is at 0 K, for perfectly ordered crystals, without zero-point energy, spin–orbit coupling, a Hubbard U or long-range dispersion forces.", "caveats": ["Holding 4f in the core can leave false steps in formation energy against La and Lu, which keep it in the valence. We haven't measured them in PBEsol. A frozen 4f shell overstates the lanthanides' contraction. In our r²SCAN tests against measured cells, insulators' volumes were typically 2% too large with Pr or Nd and 1 to 2% too small with Dy to Tm, against 0.5% too large with Y, La or Lu.", "Our PAW files hold the 4f electrons of Er in the core, as those of a trivalent ion, so its 4f moments and levels are left out unless a method treats that shell by name."]}, "notes": ["Er is calculated as trivalent, with its 4f electrons held in the core, so their moment and levels are left out. Its PAW file is pslibrary's, regenerated by Quantum ESPRESSO 7.5's atomic code with an added f projector that was set by agreement with VASP.", "Holding 4f in the core can leave false steps in formation energy against La and Lu, which keep it in the valence. We haven't measured them in PBEsol. A frozen 4f shell overstates the lanthanides' contraction. In our r²SCAN tests against measured cells, insulators' volumes were typically 2% too large with Pr or Nd and 1 to 2% too small with Dy to Tm, against 0.5% too large with Y, La or Lu."], "values": {"volume_Å3_per_atom": 22.33, "density_g_per_cm3": 6.41, "formation_energy_eV_per_atom": -2.126, "band_gap_eV": 1.24, "least_direct_gap_eV": 1.24, "magnetic_order_without_4f_moments": "none"}, "structure": {"cell": {"a": 9.989, "b": 3.93, "c": 17.263, "beta": 98.68}, "sites": [["Er", "2e", 0.0152, 0.25, 0.1015], ["Er", "2e", 0.3104, 0.25, 0.4786], ["Er", "2e", 0.3117, 0.25, 0.7791], ["Er", "2e", 0.3758, 0.25, 0.0699], ["Er", "2e", 0.6692, 0.25, 0.719], ["Er", "2e", 0.9505, 0.25, 0.3849], ["S", "2e", 0.1329, 0.25, 0.9678], ["S", "2e", 0.1799, 0.25, 0.3171], ["S", "2e", 0.2336, 0.25, 0.6261], ["S", "2e", 0.446, 0.25, 0.9247], ["S", "2e", 0.4936, 0.25, 0.232], ["S", "2e", 0.5473, 0.25, 0.5761], ["S", "2e", 0.7879, 0.25, 0.87], ["S", "2e", 0.8643, 0.25, 0.219], ["S", "2e", 0.8858, 0.25, 0.5335]], "relaxed_in": "PBEsol", "starting_structure": "a measured one from the Crystallography Open Database", "before_relaxation": {"space_group": "P2_1/m", "cell": {"a": 10.072, "b": 3.976, "c": 17.389, "beta": 98.66}, "sites": [["Er", "2e", 0.0132, 0.25, 0.1014], ["Er", "2e", 0.311, 0.25, 0.4794], ["Er", "2e", 0.313, 0.25, 0.7796], ["Er", "2e", 0.3755, 0.25, 0.07], ["Er", "2e", 0.6705, 0.25, 0.7188], ["Er", "2e", 0.9508, 0.25, 0.3849], ["S", "2e", 0.1331, 0.25, 0.9685], ["S", "2e", 0.1795, 0.25, 0.3171], ["S", "2e", 0.2321, 0.25, 0.6269], ["S", "2e", 0.4474, 0.25, 0.9244], ["S", "2e", 0.4925, 0.25, 0.2323], ["S", "2e", 0.5481, 0.25, 0.5762], ["S", "2e", 0.7892, 0.25, 0.8688], ["S", "2e", 0.863, 0.25, 0.2176], ["S", "2e", 0.8847, 0.25, 0.5335]]}}, "measured": ["Measured at an unlisted temperature: a = 10.072 Å, b = 3.976 Å, c = 17.389 Å and β = 98.66° (Journal of Alloys and Compounds 323, 91, 2001; COD 1526828). The relaxed volume is 2.7% smaller. In the measured cell, the relaxed fractional coordinates put every atom within 0.03 Å of its measured place."], "notes_on_the_results": {"notes": ["Relaxed Er₂S₃: space group P2_1/m, 30 atoms in the primitive cell, 22.33 Å³ per atom, 6.41 g/cm³", "Neighbours: Er1 and Er3 have 6 S at 2.64 to 2.79 Å [ErS₆ octahedron, angles 77 to 109°]. Er2, Er4 and Er6 have 7 S at 2.64 to 2.89 Å. Er5 has 6 S at 2.58 to 2.76 Å [ErS₆ octahedron, angles 84 to 98°]. S1, S2, S3 and S8 have 4 Er at 2.61 to 2.89 Å. S4 and S6 have 4 Er at 2.58 to 2.70 Å. S5, S7 and S9 have 5 Er at 2.70 to 2.87 Å. The shortest Er–Er distance is 3.71 Å.", "Formation energy: −2.126 eV per atom, from hcp Er (space group P6_3/mmc) and orthorhombic S₈ (space group Fddd).", "Magnetism: no moments survive from a start with parallel spins. Er's 4f moment is left out, since its 4f electrons are held in the core.", "Band gap (PBEsol): 1.24 eV, direct, at Γ."]}, "run_times": {"this_calculation": ["The learned potential PET-OMat, first guess at the structure, which DFT may not use (30 atoms): 8 s on 4 vCPUs (Intel Xeon).", "Our DFT code, PBEsol single point (30 atoms, 16 k-points, spin-polarised): 47 s on 4 vCPUs (AMD EPYC).", "Our DFT code, PBEsol single point (30 atoms, 60 k-points): 17 s on 16 vCPUs (Intel Xeon).", "Our DFT code, PBEsol relaxation (30 atoms, 16 k-points, 6 steps): 42 s on 16 vCPUs (Intel Xeon).", "Our DFT code, PBEsol single point with band energies (30 atoms, 16 k-points, bands at 52 k-points): 18 s on 16 vCPUs (AMD EPYC).", "Our DFT code, PBEsol single point with band energies (30 atoms, 16 k-points, bands at 5 k-points): 23 s on 4 vCPUs (AMD EPYC).", "Together these used 26 vCPU-minutes."]}}